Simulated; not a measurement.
{"formula": "TiOs3Be8", "space_group": "P3m1", "property": "orbital make-up of the electronic states", "method": {"name": "r²SCAN, with Löwdin's projections of the states", "program": "our DFT code", "known_error": "In our tests on 61 crystals, our DFT code and VASP agreed within 0.05 eV on a centre and 1 point on a share nine times in ten, but another choice of orbitals often changes a share by 10 to 60% of itself, and typically moves a centre by 0.1 eV, or by 0.3 for an early metal's d and 0.7 for a metal's p."}, "notes": ["Our DFT code projects the states on free atoms' orbitals, made orthogonal by Löwdin's method, and our own script averages over energy, so counts and shares are approximate.", "A shell's centre is the mean energy of the middle 80% of its filled states, over all its element's atoms, and its marks are the means around their 10% and 90% points. Its count includes its share of the bonds, so a formally empty shell has one too.", "Energies are from the Fermi level, and states are counted down to −12 eV, or −17 for Ti 3d. A shell may have gaps between its marks, so its centre is a mean and needn't be a level. Weight in a distant band can pull a mark far out, and the centre too.", "Densities of states are of both spins, and are converged to about 5%, except beside narrow peaks and in dips. Those at the Fermi level are averaged over about 0.1 eV, so beside a steep edge they take in its tail.", "The rest of the states lies in shells that aren't named, such as most elements' outer s, or in no orbital, as between the atoms. Most metals' empty p shells aren't projected on, so their neighbours' counts and shares take in part of that weight.", "These states are calculated without spin–orbit coupling, which would split Os 5d."], "values": {"filled_shells": {"Ti 3d": {"electrons_per_atom": 2.8, "centre_eV": -2.45, "lower_mark_eV": -5.4, "upper_mark_eV": -0.5}, "Os 5d": {"electrons_per_atom": 6.8, "centre_eV": -3.48, "lower_mark_eV": -6.1, "upper_mark_eV": -0.9}}, "states_at_the_fermi_level_per_eV_per_atom": 0.36, "mean_states_per_eV_per_atom_in_ranges_from_the_fermi_level": {"−1.5 to 0 eV": 0.32, "−0.3 to 0 eV": 0.41, "0 to 0.3 eV": 0.28, "0 to 1.5 eV": 0.32}, "shares_at_the_fermi_level_percent": {"Os 5d": 61, "Ti 3d": 12, "the rest": 26}, "states_at_the_fermi_level_per_eV_per_atom_of_its_element": {"Ti 3d": 0.54, "Os 5d": 0.89}}, "structure": {"cell": {"a": 4.346, "c": 7.127}, "sites": [["Ti", "1a", 0, 0, 0], ["Os", "1a", 0, 0, 0.3651], ["Os", "1b", "1/3", "2/3", 0.4978], ["Os", "1b", "1/3", "2/3", 0.8769], ["Be", "1c", "2/3", "1/3", 0.4348], ["Be", "1c", "2/3", "1/3", 0.9306], ["Be", "3d", 0.496, 0.504, 0.1913], ["Be", "3d", 0.8348, 0.1652, 0.679]], "relaxed_in": "r²SCAN", "starting_structure": "a calculated one from the Alexandria database"}, "ground_state": {"method": "r²SCAN", "program": "our DFT code", "energy_above_hull_meV_per_atom": 17, "magnetic_order": "none"}, "notes_on_the_results": {"notes": ["Within 1.5 eV of the Fermi level the density of states, per eV and atom and averaged over about 0.1 eV, is highest (0.43) at −0.15 eV. Within 1.5 eV of the Fermi level it is lowest (0.14) at −0.75 eV."]}, "run_times": {"this_property": ["Our DFT code, r²SCAN single point with density of states (12 atoms, 500 k-points, 2,916-point k-mesh for the density of states): 38 s on 16 vCPUs (Intel Xeon)."]}}